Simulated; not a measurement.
{"formula": "CaCo4Sn4Ge2", "space_group": "I-42m", "property": "magnetic ground state among collinear orders", "method": {"name": "r²SCAN", "program": "dft", "known_error": "On metals of V to Ni other than oxides and halides in our tests, it told rightly whether a magnet has a net moment or is an antiferromagnet in 82 of 96, made strong magnets' net moments 14% too large on average, and gave moments to 13 of 22 that have no magnetic order. Its competing phases and elements may have used any of our builds. Put on one zero, their energies agreed within 0.13 meV per atom in nine of ten, but about one magnetic run in fifty ended in another state."}, "notes": ["The moments are spins alone, and a site's is that within a sphere whose radius is about 0.4 of its atom's shortest bond.", "The values with spin–orbit coupling rest on a further run, with no atom moved and the spins started along c. All the others leave it out.", "The polarisation is averaged over about 0.1 eV.", "Moments that are too large can reverse the polarisation's sign, as they do in iron.", "r²SCAN puts the magnetic metals Cr, Fe and Co too low in energy beside many of their compounds, so one that has been made can seem unstable, most of all where that element is among its competing phases. r²SCAN puts grey tin, the reference for Sn, about 0.1 eV per atom too far below white tin, the metal (against the real difference in Mehl et al., arXiv:2010.07168). So a metal's formation energy can be about 0.1 eV too high for each Sn atom, as our fit to measured intermetallics also finds, with a wide scatter. That changes its energy above the hull only where elemental Sn is a competing phase.", "In our tests r²SCAN made most magnetic metals' net moments too large, a few by over half. A weak moment can be several times too large, and even a large one may not be real."], "caution": "Some of these results are doubtful; see the notes after them.", "values": {"magnetic_order": "ferromagnetic", "kind_of_order_is_decided_in_this_method": false, "net_moment_μB_per_formula_unit": 0.36, "magnetisation_T": 0.022, "site_moments_μB": {"Co": 0.12}, "spin_polarisation_at_fermi_level_percent": 23, "with_spin_orbit": {"net_spin_moment_μB_per_formula_unit": 0.15}, "without_it_on_the_same_k_points": {"net_spin_moment_μB_per_formula_unit": 0.17}, "list_of_orders": [{"order": "parallel spins", "energy_meV_per_magnetic_atom": 0}, {"order": "no moments", "energy_meV_per_magnetic_atom": 1.4}]}, "structure": {"cell": {"a": 6.377, "c": 9.416}, "sites": [["Ca", "2a", 0, 0, 0], ["Co", "8i", 0.1766, 0.1766, 0.4293], ["Sn", "8i", 0.1781, 0.1781, 0.7051], ["Ge", "4c", 0, 0.5, 0]], "relaxed_in": "r²SCAN", "starting_structure": "a calculated one from the Open Quantum Materials Database"}, "ground_state": {"method": "r²SCAN", "program": "dft", "energy_above_hull_meV_per_atom": 66}, "notes_on_the_results": {"notes": ["By their coarse meshes of k-points, the list's energies can be several meV off.", "The magnetic order is undecided, since the lowest states are too close to rank with confidence. One of them has no moments, and the values are for another. DFT often gives a metal weak moments that the real one lacks, so this one's may not be real.", "This is the lowest state found from seven collinear starts. The list's distances and energies, per Co, are from rougher runs with fewer k-points, on the structure relaxed from parallel spins. With the two compared states relaxed and with the full k-points, the best other state lies 0.3 meV per Co higher.", "Its states at the Fermi level have no value with spin–orbit coupling, since the ground state and the further runs with it and without it don't all have the same net moment, which may or may not be the coupling's doing."]}}